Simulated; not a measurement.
{"formula": "Sr2AgAuO4", "space_group": "C2/m", "property": "spin–orbit splittings at the band edges", "method": {"name": "r²SCAN with spin–orbit coupling", "program": "dft", "known_error": "In our tests on 11 semiconductors with no atom heavier than tellurium, r²SCAN's split-off energies were typically 5% under the measured ones (in Carrier and Wei, arXiv:cond-mat/0403409), while its gaps are usually too narrow, and its spin splittings have had only one test against measurement (Sakano et al., arXiv:1205.3005)."}, "notes": ["The bands, and so the gap, were made self-consistent with spin–orbit coupling, with no atom moved.", "The crystal has an inversion, which with time reversal keeps every level twofold, so no band's spins are split.", "Coordinates of k are in the reciprocal axes of the conventional cell.", "The remaining notes are on the crystal's structure and ground state.", "r²SCAN puts Cu's and Ag's filled d levels too high, so such a compound's gap is typically 0.8 to 1.5 eV too narrow, and can close."], "structure": {"cell": {"a": 7.261, "b": 9.529, "c": 3.612, "beta": 91.42}, "sites": [["Ag", "2a", 0, 0, 0], ["Sr", "4f", 0.25, 0.25, 0.5], ["Au", "2b", 0, 0.5, 0], ["O", "4g", 0, 0.2855, 0], ["O", "4i", 0.2509, 0, 0.73]], "relaxed_in": "r²SCAN", "starting_structure": "a calculated one, made by putting other elements into a structure from the Materials Project or the Crystallography Open Database and relaxing it with the learned potential PET-OMat"}, "values": {"r²SCAN_gap_without_the_coupling_eV": 1.71, "r²SCAN_gap_with_the_coupling_eV": 1.73, "valence_top_at": "near k = (0.02, 0.56, −0.49)", "conduction_bottom_at": "near k = (0.08, 1, −0.15)", "valence_spin_splitting_meV": 0, "valence_spin_splitting_coefficient_α_eV_Å": 0, "conduction_spin_splitting_meV": 0, "conduction_spin_splitting_coefficient_α_eV_Å": 0}, "ground_state": {"method": "r²SCAN", "program": "dft", "energy_above_hull_meV_per_atom": 22, "magnetic_order": "none"}, "notes_on_the_results": {"notes": ["Without the coupling, neither edge is a threefold level that lies clear of the other bands, so no split-off energy is given."]}, "run_times": {"this_property": ["r²SCAN+SOC single point with band energies (8 atoms, 80 k-points, with a search for the band edges over many further k-points): 13 s on 16 vCPUs (AMD EPYC)."]}}